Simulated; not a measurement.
{"formula": "Sr5InAl8", "space_group": "R-3m", "property": "orbital make-up of the electronic states", "method": {"name": "r²SCAN, with Löwdin's projections of the states", "program": "our DFT code", "known_error": "In our tests on 61 crystals, our DFT code and VASP agreed within 0.05 eV on a centre and 1 point on a share nine times in ten, but another choice of orbitals often changes a share by 10 to 60% of itself, and typically moves a centre by 0.1 eV, or by 0.3 for an early metal's d and 0.7 for a metal's p."}, "notes": ["Our DFT code projects the states on free atoms' orbitals, made orthogonal by Löwdin's method, and our own script averages over energy, so counts and shares are approximate.", "A shell's centre is the mean energy of the middle 80% of its filled states, over all its element's atoms, and its marks are the means around their 10% and 90% points. Its count includes its share of the bonds, so a formally empty shell has one too.", "Energies are from the Fermi level, and states are counted down to −17 eV. A shell may have gaps between its marks, so its centre is a mean and needn't be a level. Weight in a distant band can pull a mark far out, and the centre too.", "Densities of states are of both spins, and are converged to about 5%, except beside narrow peaks and in dips. Those at the Fermi level are averaged over about 0.1 eV, so beside a steep edge they take in its tail.", "The rest of the states lies in shells that aren't named, such as most elements' outer s, or in no orbital, as between the atoms. Most metals' empty p shells aren't projected on, so their neighbours' counts and shares take in part of that weight.", "The empty d shell of Sr is projected on for the shares, and not for the counts.", "The d shell of Sr is wide enough to take in part of the neighbours' states, so its weight at the Fermi level can be too high.", "These states are calculated without spin–orbit coupling, which would split In 5p."], "values": {"filled_shells": {"In 5s": {"electrons_per_atom": 1.2, "centre_eV": -5.6, "lower_mark_eV": -8.2, "upper_mark_eV": -2.2}, "In 5p": {"electrons_per_atom": 2.5, "centre_eV": -2.46, "lower_mark_eV": -6.1, "upper_mark_eV": -0.6}, "Al 3p": {"electrons_per_atom": 2.6, "centre_eV": -2.39, "lower_mark_eV": -6.1, "upper_mark_eV": -0.5}}, "states_at_the_fermi_level_per_eV_per_atom": 0.49, "mean_states_per_eV_per_atom_in_ranges_from_the_fermi_level": {"−1.5 to 0 eV": 0.51, "−0.3 to 0 eV": 0.47, "0 to 0.3 eV": 0.4, "0 to 1.5 eV": 0.4}, "shares_at_the_fermi_level_percent": {"Al 3p": 46, "Sr 4d": 37, "In 5p": 5, "In 5s": 1, "the rest": 12}, "states_at_the_fermi_level_per_eV_per_atom_of_its_element": {"Sr 4d": 0.5, "In 5s": 0.042, "In 5p": 0.31, "Al 3p": 0.4}}, "structure": {"cell": {"a": 5.893, "c": 35.962}, "sites": [["Sr", "3a", 0, 0, 0], ["Sr", "6c", 0, 0, 0.1838], ["Sr", "6c", 0, 0, 0.2835], ["In", "3b", 0, 0, 0.5], ["Al", "6c", 0, 0, 0.3759], ["Al", "18h", 0.1596, 0.8404, 0.0991]], "relaxed_in": "r²SCAN", "starting_structure": "a calculated one, made by putting other elements into a structure from the Materials Project or the Crystallography Open Database and relaxing it with the learned potential PET-OMat"}, "ground_state": {"method": "r²SCAN", "program": "our DFT code", "energy_above_hull_meV_per_atom": 23, "magnetic_order": "none"}, "notes_on_the_results": {"notes": ["Within 1.5 eV of the Fermi level the density of states, per eV and atom and averaged over about 0.1 eV, is highest (0.76) at −1.40 eV. It stays above half of that from −2.12 to −0.68 eV, which reaches beyond those 1.5 eV. Within 1.5 eV of the Fermi level it is lowest (0.28) at +0.30 eV."]}, "run_times": {"this_property": ["Our DFT code, r²SCAN single point with density of states, 2 runs (14 atoms, 7×7×7 k-mesh, 13×13×13 k-mesh for the density of states): 39 to 40 s each on 16 vCPUs (AMD EPYC).", "Of these, the runs added for the analysis of the shells (methods run: r²SCAN) used 11 vCPU-minutes.", "Of these, the runs added for the analysis of the Fermi level (methods run: r²SCAN) used 10 vCPU-minutes.", "A calculation may also rest on runs that weren't added for it."]}}